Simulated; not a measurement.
{"formula": "MgZn3S4", "space_group": "P-43m", "property": "point defect", "of": {"defect": "Li on Mg's site"}, "method": {"name": "DD-RSH-CAM supercell at one k-point, with the atoms held where r²SCAN left them after a search in PBEsol, and corrected for its size", "program": "VASP 6.6.1, with our DFT code for the band gap and the permittivities, and pydefect 0.10.1 for the correction", "known_error": "Four deep acceptors' levels were 0.4 to 1.2 eV deeper than measured."}, "notes": ["This Li has no valence electron left to give once the defect's charge is −1, so at +1 the further holes are on the host's atoms. Only the nearest neighbours are listed, so longer bonds may be left out.", "The remaining notes are on the crystal's structure and ground state.", "The gap in r²SCAN is typically 20 to 30% too narrow, by our tests."], "caution": "Some of these results are doubtful; see the notes after them.", "structure": {"cell": {"a": 5.458}, "sites": [["Mg", "1a", 0, 0, 0], ["Zn", "3c", 0, 0.5, 0.5], ["S", "4e", 0.2562, 0.2562, 0.2562]], "relaxed_in": "r²SCAN", "starting_structure": "a calculated one from the Materials Project"}, "values": {"host_band_gap_eV": 4.37, "stable_charges": [1, -1], "transition_levels": [{"charges": "+1/-1", "above_valence_band_eV": 0.96, "below_conduction_band_eV": 3.41}]}, "ground_state": {"method": "r²SCAN", "program": "our DFT code", "energy_above_hull_meV_per_atom": 19, "magnetic_order": "none"}, "notes_on_the_results": {"notes": ["Charges from +3 to −1 were calculated, in a supercell of 48 atoms whose images lie 9.5 Å apart. There, at one mean-value k-point, away from Γ, VASP relaxed 15 defect structures with PBEsol, and then, with r²SCAN, the best at each charge that the defect held. A relaxation stops, often at its first step in the second functional, once it is predicted to gain under 4 meV more in the first or 8 meV in the second, and that gain is counted. One that runs out of steps may have up to 50 meV left. The size correction (after Kumagai and Oba) uses a static permittivity of 8.0.", "VASP then ran DD-RSH-CAM on five of the defect's structures and on the perfect cell, with the atoms held. Those are the states that were stable in r²SCAN or might become so, and the hybrid hasn't tested any other charge. The valence-band top is the perfect cell's highest level, moved by r²SCAN's step from its k-point to the true top, and the gap of 4.4 eV is DD-RSH-CAM's by our DFT code. DD-RSH-CAM's share of exact exchange falls from 100% at short range to 20% at long range, which is the inverse of the crystal's electronic permittivity, and is half way between at 0.4 Å.", "As the Fermi level rises through the gap, the defect's charge goes from +1 to −1. (+1/−1) lies 0.96 eV above the valence-band top and 3.41 eV below the conduction-band bottom. It takes more than one electron at once (negative U), and there the charge 0 lies 0.29 eV higher.", "Counting from the valence-band top, the study from r²SCAN's energies, in HSE06's gap of 3.6 eV, has (+1/0) unsettled at 0.29 eV; (0/−1) at 0.58 eV. That puts (0/−1) 2.99 eV below HSE06's conduction-band bottom. That study's energy at a charge of 0 isn't plain r²SCAN's, whose self-interaction tends to spread a carrier. The trapped hole's energy is taken from its orbital, as calculated in the same structure without that carrier.", "At a charge of −1, it has 4 S at 2.37 Å, where Mg had 4 S at 2.42 Å. At a charge of +1, it has 4 S at 2.26 to 2.38 Å, where Mg had 4 S at 2.42 Å, and lies 0.4 Å off the site, and 2 S atoms have moved 1.0 Å off their sites, and two S have formed a bond of 2.12 Å.", "At a charge of +2, DD-RSH-CAM leaves a force of 1.3 eV/Å, net of any in the perfect cell, on an atom of a localised state that misses being stable by 0.28 eV, so that state might gain up to some tenths of an eV by relaxing. With self-interaction taken out, the study in r²SCAN traps a hole 0.58 eV from the valence-band top, at a charge of 0. Methods can differ by half an eV or more on such a carrier, even on one structure."]}, "run_times": {"this_property": ["Our DFT code, r²SCAN DFPT permittivity and Born charges with their ground state (8 atoms, 5×5×5 k-mesh, further k-points of its own for the field's response): 17 s on 4 vCPUs (AMD EPYC).", "Our DFT code, RPA@r²SCAN dielectric matrix at one q-point with its ground state (8 atoms, 4 k-points, 678 empty bands, 150 eV screening cutoff): 6 s on 16 vCPUs (AMD EPYC).", "Our DFT code, DD-RSH-CAM single point (8 atoms, 54 k-points): 16 s on 16 vCPUs (AMD EPYC).", "Our DFT code, DD-RSH-CAM's screened stand-in single point with band energies (8 atoms, 54 k-points, bands at 1 k-point): 13 s on 16 vCPUs (AMD EPYC).", "Our DFT code, r²SCAN single point (8 atoms, 54 k-points): 6 s on 4 vCPUs (AMD EPYC).", "Our DFT code, HSE06 single point with band energies (8 atoms, 54 k-points, bands at 1 k-point): 13 s on 16 vCPUs (AMD EPYC).", "Our DFT code, r²SCAN single point with band energies (8 atoms, 108 k-points, bands at 4 k-points): 4 s on 4 vCPUs (AMD EPYC).", "Our DFT code, r²SCAN DFPT Γ-point phonons, permittivity and Born charges with their ground state (8 atoms, 5×5×5 k-mesh, further k-points of its own for the field's response): 27 s on 16 vCPUs (Intel Xeon).", "pydefect, finite-size charge corrections, 22 runs: 2 to 3 s each on 4 vCPUs (Intel Xeon), summing to 48 s.", "Its runs, timed or not, include those on the perfect crystal, and the semilocal search for the defect's structures."]}}